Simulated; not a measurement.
{"formula": "HgCr2O4", "space_group": "Fd-3m", "property": "band gap and magnetic moments under pressure", "method": {"name": "r²SCAN+U (U = 1 eV on Cr), from cells of slightly less and more volume with the shape and atoms relaxed, at 0 K", "program": "dft", "known_error": "In our tests of r²SCAN on nine mostly stiff crystals without moments, the gap's dE/d ln V was on average 1.0 eV from the measured one and its dE/dP 7 meV per GPa, though a soft crystal's error per GPa can be many times that, and those tests say nothing of a magnet's slopes."}, "notes": ["The slopes leave out spin–orbit coupling, which can change them.", "The remaining notes are on the crystal's structure and ground state.", "In our tests on oxides, the gap in r²SCAN with a U missed measured ones by 0.5 eV on average, and was about as often too wide as too narrow.", "r²SCAN+U can choose the wrong magnetic order, or give one to a crystal that really has none."], "values": {"gap_slope_with_pressure_meV_per_GPa": 6.0, "gap_slope_with_log_volume_eV": -1.08, "least_direct_gap_slope_with_log_volume_eV": -2.85, "log_moment_slope_with_log_volume": 0.23, "hydrostatic_bulk_modulus_GPa": 180}, "structure": {"origin_choice": 2, "cell": {"a": 8.698}, "sites": [["Hg", "8a", 0.125, 0.125, 0.125], ["Cr", "16d", 0.5, 0.5, 0.5], ["O", "32e", 0.2708, 0.2708, 0.2708]], "relaxed_in": "r²SCAN+U (U = 1 eV on Cr)", "starting_structure": "a measured one from the Crystallography Open Database"}, "ground_state": {"method": "r²SCAN+U", "program": "dft", "energy_above_hull_meV_per_atom": 9, "band_gap_eV": 1.15, "band_gap_with_spin_orbit_eV": 1.15, "magnetic_order": "ferromagnetic"}, "notes_on_the_results": {"notes": ["With 2% less and more volume (steps of 0.02 in ln V), and the shape and atoms relaxed, in the same magnetic order, the pressure changes by +3.76 and −3.44 GPa, which is a bulk modulus of 180 GPa.", "The r²SCAN+U gap changes by +22 meV when squeezed and by −22 meV when stretched, so dE/d ln V is −1.08 eV and dE/dP is 6.0 meV per GPa.", "The least direct gap changes by +56 meV when squeezed and by −58 meV when stretched, so its dE/d ln V is −2.85 eV and its dE/dP is 15.8 meV per GPa.", "The integral of the spin density's size, which is 0.89 μB per atom, changes by −0.44% when squeezed and by +0.47% when stretched, so d ln m/d ln V is 0.23. The net moment doesn't change.", "The remaining notes are on the crystal's structure and ground state.", "The gap depends on the magnetic order: on the k-points of the final runs in r²SCAN+U, an order with opposed spins at +3.3 meV per Cr has a gap about 0.3 eV wider than the given order's."]}, "run_times": {"this_property": ["r²SCAN+U relaxation in a fixed cell, 3 runs (14 atoms, 6×6×6 k-mesh, spin-polarised): from 7 s (1 step) to 10 s (3 steps) on 16 vCPUs (AMD EPYC), summing to 25 s.", "r²SCAN+U single point with band energies, 3 runs (14 atoms, 6×6×6 k-mesh, bands at 24 k-points, spin-polarised): 17 to 19 s each on 4 vCPUs (AMD EPYC), summing to 55 s.", "Together these used 10 vCPU-minutes."]}}